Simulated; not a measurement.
{"formula": "RbTlCl2", "space_group": "P4/mmm", "property": "refractive index and optical absorption", "method": {"name": "r²SCAN+rVV10 by independent particles, moved to HSE06's gap, without excitons, local fields, phonons or spin–orbit coupling", "program": "dft", "known_error": "In our tests on 54 crystals with direct gaps over 1.2 eV, it missed the refractive index measured below the gap by 3% on average, while Abbe numbers were about a quarter too high, and absorption near the edge was often only half the measured."}, "notes": ["If p, d or f levels of Tl form a band edge, spin–orbit coupling mixes them, which can shrink the spread between polarisations.", "The onsets share the error of HSE06's gap. In our tests on ten halides of Tl or Pb, HSE06 without spin–orbit coupling missed the measured gap by 0.3 eV on average, either way.", "In our tests on five halides of Tl or Pb, HSE06's gap with the coupling was 0.4 to 1.0 eV narrower than the measured one.", "The remaining notes are on the crystal's structure and ground state.", "Without spin–orbit coupling, the gap in r²SCAN+rVV10 of a halide of Tl or Pb is typically about 10% too narrow.", "With spin–orbit coupling a gap in r²SCAN+rVV10 is usually too narrow, so it needn't be nearer the real one than the gap without."], "caution": "Some of these results are doubtful; see the notes after them.", "structure": {"cell": {"a": 5.429, "c": 3.83}, "sites": [["Rb", "1a", 0, 0, 0], ["Tl", "1c", 0.5, 0.5, 0], ["Cl", "2e", 0, 0.5, 0.5]], "relaxed_in": "r²SCAN+rVV10", "starting_structure": "a calculated one from the Alexandria database"}, "values": {"refractive_index_at_long_wavelengths": 1.98, "electronic_permittivity": 3.91, "refractive_index_at_589_nm": 2.05, "refractive_index_at_589_nm_by_polarisation": {"across c": 2.04, "along c": 2.05}, "birefringence_at_long_wavelengths": 0.004, "birefringence_at_589_nm": 0.005, "abbe_number": 19, "onset_of_direct_absorption_at_1_per_μm_eV": 3.73, "onset_above_band_gap_eV": 0.74, "onset_of_direct_absorption_at_10_per_μm_eV": 4.54, "direct_absorption_at_589_nm_per_μm": 0, "efficiency_of_an_ideal_solar_cell_0.5_μm_thick_by_direct_absorption_percent": 0.4}, "ground_state": {"method": "r²SCAN+rVV10", "program": "dft", "energy_above_hull_meV_per_atom": 1, "magnetic_order": "none"}, "notes_on_the_results": {"notes": ["Every transition is moved up by 0.43 eV, which makes the least direct gap 3.60 eV, as in HSE06. The band gap in HSE06 is 3.00 eV, and without phonons nothing is absorbed between the two.", "The transition across r²SCAN+rVV10's least direct gap, at Z, is allowed: its Kane energy 2|p|²/m is 3.04 eV, as a mean over polarisations (0.00 across c and 9.1 along c).", "Some polarisation reaches 1 per μm at 3.62 eV, and at 4.25 eV all of them do, a spread of 0.64 eV. By axis, it is first reached at 4.25 eV across c and 3.62 eV along c.", "Up to 11 eV, the mean ε₂, smoothed by 0.1 eV, has peaks of 7.4 at 5.5 eV, 3.1 at 7.3 eV and 4.5 at 10.1 eV.", "Sunlight (AM1.5G) offers 1.9 mA/cm² above the band gap of 3.00 eV, of which a film 500 nm thick on a mirror, with no reflection at its front, absorbs 0.2 by direct transitions. With only the radiative loss of a perfect absorber with that gap, a film's efficiency would be 0.4%. With so indirect a gap a real film also absorbs with a phonon's help, as silicon does, and could be far more efficient.", "Spin–orbit coupling, which is left out, narrows the least direct gap by 0.32 eV, and may move the onsets by as much. A solar cell's efficiency could be far from this one."]}, "run_times": {"this_property": ["HSE06 single point with band energies (4 atoms, 108 k-points, bands at 2 k-points): 9 s on 16 vCPUs (Intel Xeon).", "r²SCAN+rVV10 single point with independent-particle optics (4 atoms, 144 k-points, 36-point k-mesh for the optics, 39 bands, k·p interpolation between the k-points): 17 s on 4 vCPUs (Intel Xeon).", "r²SCAN+rVV10 single point with independent-particle optics (4 atoms, 144 k-points, 1 k-point for the optics, 10 empty bands): 8 s on 4 vCPUs (Intel Xeon).", "Together these used 4.1 vCPU-minutes."]}}